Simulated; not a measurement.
{"formula": "FrPrSe4", "space_group": "P4/nbm", "property": "band gap", "method": {"name": "HSE06, without phonons or spin–orbit coupling, but for the values that name the coupling", "program": "our DFT code", "known_error": "In our tests on six semiconductors with 4f electrons in the core, HSE06's gap was narrower than the measured one, mostly an edge of absorption, by 0.35 eV on average and by up to 0.6."}, "notes": ["HSE06's band edges were sought on its k-mesh, at points where the ground state's bands lie at or near their edges, and where its own levels pointed to a narrower gap. So a place that symmetry doesn't fix is usually taken from those bands, and is only rough.", "Real 4f levels can lie within the gap, and absorb light below it.", "Coordinates of k are in the reciprocal axes of the conventional cell.", "The remaining notes are on the crystal's structure and ground state.", "Nearly all the compounds of Fr from which the hull is built are copies of like elements' compounds, so a missing competing phase is likelier than usual.", "Pr is calculated as trivalent, with its 4f electrons held in the core, so their moment and levels are left out. Its PAW file is pslibrary's, regenerated with an added f projector that was set by agreement with VASP.", "The ground state's values with spin–orbit coupling are our DFT code's without it, plus the changes that VASP finds in r²SCAN, since our DFT code can't add it with our PAW files that hold 4f electrons in the core."], "structure": {"origin_choice": 2, "cell": {"a": 6.421, "c": 9.175}, "sites": [["Fr", "2a", 0.25, 0.25, 0], ["Pr", "2b", 0.25, 0.25, 0.5], ["Se", "8m", 0.1181, 0.8819, 0.3055]], "relaxed_in": "r²SCAN+rVV10", "starting_structure": "a guess, made by putting other elements into another crystal's structure, with its cell estimated from like compounds, by learned potentials and a fit to DFT's volumes"}, "values": {"band_gap_eV": 1.38, "gap_type": "indirect", "valence_top_at": "Γ", "conduction_bottom_at": "near k = (0.29, 0.29, 0)", "least_direct_gap_eV": 1.88, "least_direct_gap_at": "Γ", "band_gap_with_spin_orbit_eV": 1.37, "least_direct_gap_with_spin_orbit_eV": 1.85}, "ground_state": {"method": "r²SCAN+rVV10", "program": "our DFT code", "energy_above_hull_meV_per_atom": 0, "band_gap_eV": 0.88, "band_gap_with_spin_orbit_eV": 0.87, "magnetic_order_without_4f_moments": "none"}, "notes_on_the_results": {"notes": ["The gap with spin–orbit coupling is HSE06's, less the 0.01 eV that the coupling takes from the gap in VASP's r²SCAN on this structure. That is only an estimate. The least direct gap with it is estimated in the same way. The coupling can't be added in our DFT code, since our PAW files with 4f electrons in the core are only scalar-relativistic."]}, "run_times": {"this_property": ["Our DFT code, HSE06 single point with band energies (12 atoms, 32 k-points, bands at 3 k-points): 3.7 min on 32 vCPUs (Intel Xeon)."]}}